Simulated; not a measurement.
{"formula": "Rb8Tl11", "space_group": "R-3c", "property": "magnetic moments under pressure", "method": {"name": "r²SCAN, from cells of slightly less and more volume with the shape and atoms relaxed, at 0 K", "program": "dft", "known_error": "In our tests of r²SCAN on three strongly magnetic metals, the net moment's fall with pressure was within 12% of the measured one in two of them, but three times too small in YFe₂, and in 29 crystals whose d ln m/d ln V was 1 or more, another meta-GGA found no magnetic order in half, and typically differed by a factor of two in the rest."}, "notes": ["The values leave out spin–orbit coupling."], "caution": "The crystal's structure or ground state is in some doubt; see the notes after the results.", "structure": {"cell": {"a": 10.4, "c": 52.963}, "sites": [["Rb", "12c", 0, 0, 0.0785], ["Rb", "36f", 0.0327, 0.3011, 0.1446], ["Tl", "12c", 0, 0, 0.1997], ["Tl", "18e", 0.788, 0, 0.25], ["Tl", "36f", 0.0067, 0.2893, 0.2194]], "relaxed_in": "r²SCAN", "starting_structure": "a calculated one from the Materials Project"}, "values": {"log_moment_slope_with_log_volume": null, "hydrostatic_bulk_modulus_GPa": 10.5}, "ground_state": {"method": "r²SCAN", "program": "dft", "energy_above_hull_meV_per_atom": 0, "magnetic_order": "ferromagnetic", "kind_of_order_is_decided_in_this_method": false}, "notes_on_the_results": {"notes": ["With 2% less and more volume (steps of 0.02 in ln V), and the shape and atoms relaxed, in the same magnetic order, the pressure changes by +0.22 and −0.20 GPa, which is a bulk modulus of 10.5 GPa. Each 1% of volume changes a by 0.35% and c by 0.30%.", "The moments are too weak for a slope, at 0.042 μB per atom. From the squeezed cell to the stretched one, the integral of the spin density's size is 0.041, 0.042 and 0.042 μB per atom.", "The remaining notes are on the crystal's structure and ground state.", "The magnetic order is undecided, since the lowest states are too close to rank with confidence. DFT often gives a metal weak moments that the real one lacks, so this one's may not be real.", "The moments vanish in a run with spin–orbit coupling, so the magnetic order that is given may exist only without it."]}, "run_times": {"this_property": ["r²SCAN relaxation in a fixed cell, 5 runs (38 atoms, 64 k-points, spin-polarised): from 80 s to 5.1 min (both of those: 4 steps) on 16 vCPUs, summing to 14 min."]}}